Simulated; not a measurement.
{"formula": "Ca2Au2ZnIn3", "space_group": "Cm", "property": "Mössbauer parameters", "of": {"nucleus": "197Au"}, "method": {"name": "r²SCAN", "program": "dft", "known_error": "Those of linear gold(I) were 11 to 38% too small, and those of square-planar gold(III) up to 1.9 mm/s off, most of all where the measured one is near zero."}, "notes": ["Spin–orbit coupling is left out, which can move the gradients at and beside Au and In. In our tests it moved some heavy elements' by next to nothing, and Bi's in Bi₂Se₃ by over half.", "Where the asymmetry is near 1, the signs and Vzz's axis say little.", "The line was fitted to shifts from −1.47 to +2.45 mm/s, so one outside that range may be further off."], "values": {"sites": {"Au1": {"isomer_shift_mm_per_s": null, "quadrupole_splitting_mm_per_s": -1.0, "Vzz_1e21_V_per_m2": -8.21, "asymmetry": 0.97, "Vzz_axis": "along b"}, "Au2": {"isomer_shift_mm_per_s": null, "quadrupole_splitting_mm_per_s": 0.98, "Vzz_1e21_V_per_m2": 8.13, "asymmetry": 0.94, "Vzz_axis": "at 34° to its shortest bond (to Zn)"}}}, "structure": {"cell": {"a": 10.551, "b": 4.538, "c": 7.542, "beta": 91.16}, "sites": [["Ca", "2a", 0, 0, 0], ["Ca", "2a", 0.1543, 0, 0.5293], ["Au", "2a", 0.2845, 0, 0.9895], ["Au", "2a", 0.8597, 0, 0.5186], ["Zn", "2a", 0.7148, 0, 0.8155], ["In", "2a", 0.4366, 0, 0.3068], ["In", "2a", 0.4525, 0, 0.7054], ["In", "2a", 0.7128, 0, 0.2]], "relaxed_in": "r²SCAN", "starting_structure": "a calculated one from the Open Quantum Materials Database"}, "ground_state": {"method": "r²SCAN", "program": "dft", "energy_above_hull_meV_per_atom": 17, "magnetic_order": "none"}, "notes_on_the_results": {"notes": ["The parameters are for atoms at rest. Velocities are for the γ ray of 77.3 keV. The splitting has the sign of eQVzz, for the ground level's tabulated quadrupole moment Q of +547 mb (Stone, IAEA, INDC(NDS)-0833, 2021). A site's number counts its element's sites in the structure's order.", "At Au1 the isomer shift comes out as +3.96 mm/s.", "At Au2 the isomer shift comes out as +3.86 mm/s.", "By Löwdin's projections in the DFT code, Au1's d orbitals hold 9.65 electrons, and dxy + dx²−y² − (dxz + dyz)/2 − dz² is −0.01, with z along the axis of Vzz; Au2's d orbitals hold 9.62 electrons, and dxy + dx²−y² − (dxz + dyz)/2 − dz² is −0.04, with z along the axis of Vzz. These counts move charge from anions to cations, so they compare only between sites with like neighbours, and to about 0.03 electron. A positive imbalance makes Vzz more positive, but uneven p orbitals, which aren't counted, often outweigh it.", "The isomer shift is against a source in Pt, from the density at the nucleus by a straight line that is fitted to the measured shifts of 12 sites. It misses those by nearly a fifth of their range, so the shift isn't given as a value."]}, "run_times": {"this_property": ["r²SCAN single point with electric field gradients (8 atoms, 2,240 k-points): 41 s on 16 vCPUs (Intel Xeon).", "r²SCAN single point with electric field gradients on a coarser k-mesh as a check (8 atoms, 1,080 k-points): 3.0 min on 4 vCPUs (Intel Xeon).", "r²SCAN single point (8 atoms, 540 k-points): 22 s on 16 vCPUs (AMD EPYC).", "Together these used 29 vCPU-minutes."]}}